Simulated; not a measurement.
{"formula": "KMgBe2F8", "space_group": "P-1", "property": "effective masses", "method": {"name": "r²SCAN without spin–orbit coupling or phonons, as the bare bands' conductivity masses, averaged over each edge's carriers at 300 K", "program": "The DFT code and BoltzTraP2 26.3.1"}, "notes": ["A carrier's mass is the harmonic mean over directions.", "The distance to the next band is the least at one k-point, among the states within 0.1 eV of the edge.", "A density-of-states mass is that of one band with both spins which would hold as many carriers.", "The moments are held in their order, which a real crystal may have lost at 300 K. Another order, even of nearly the same energy, can halve or double a heavy mass.", "Values are capped at 50 mₑ. A heavier mass is only rough, and the interpolation's noise can make it far too light.", "Coordinates of k are in the reciprocal axes of the conventional cell.", "The remaining notes are on the crystal's structure and ground state.", "Where the moments lie on non-metals, the gap in r²SCAN can be far narrower than a hybrid functional's.", "r²SCAN can choose the wrong magnetic order, or give one to a crystal that really has none."], "caution": "Some of these results are doubtful; see the notes after them.", "structure": {"cell": {"a": 4.928, "b": 4.96, "c": 7.269, "alpha": 104.16, "beta": 96, "gamma": 118.24}, "sites": [["K", "1a", 0, 0, 0], ["Mg", "1f", 0.5, 0, 0.5], ["Be", "2i", 0.2611, 0.4629, 0.717], ["F", "2i", 0.0736, 0.8275, 0.3264], ["F", "2i", 0.2836, 0.761, 0.6798], ["F", "2i", 0.383, 0.6041, 0.9631], ["F", "2i", 0.4949, 0.6142, 0.3463]], "relaxed_in": "r²SCAN", "starting_structure": "a calculated one from the Alexandria database"}, "values": {"electron_mass_mₑ": 23, "electron_masses_by_direction_mₑ": {"at 15° from [1−11]": 13, "at 12° from [011]": 30, "at 17° from the normal to the bc plane": "over 50"}, "electron_density_of_states_mass_mₑ": 10, "effective_density_of_conduction_states_at_300_K_per_cm3": 7.9e+20, "conduction_bottom_at": "zone-boundary point k = (0.5, −0.5, 0)", "distance_to_the_next_conduction_band_of_its_spin_eV": "over 5", "distance_to_the_conduction_bottom_of_the_other_spin_eV": "over 5", "hole_mass_mₑ": 7.8, "hole_masses_by_direction_mₑ": {"at 3° from c": 3.2, "at 12° from [1−10]": 20, "at 20° from the normal to the ac plane": "over 50"}, "hole_density_of_states_mass_mₑ": 9.3, "effective_density_of_valence_states_at_300_K_per_cm3": 7.1e+20, "valence_top_at": "zone-boundary point k = (0.5, 0, 0)", "distance_to_the_next_valence_band_of_its_spin_eV": 0.1, "distance_to_the_valence_top_of_the_other_spin_eV": 0.03}, "ground_state": {"method": "r²SCAN", "program": "dft", "energy_above_hull_meV_per_atom": 62, "magnetic_order": "ferromagnetic", "kind_of_order_is_decided_in_this_method": false}, "notes_on_the_results": {"notes": ["Electrons, whose edge lies at the zone-boundary point k = (0.5, −0.5, 0): 12.6 mₑ at 15° from [1−11], 29.7 at 12° from [011] and 58 at 17° from the normal to the bc plane, with a harmonic mean of 23.0. Their density-of-states mass, that of one band with both spins which would hold as many carriers as all their valleys do, is 10.0 mₑ. At the edge's own wavevector, the next band of its spin lies 10.10 eV higher. Among the states within 0.1 eV of the edge, that vertical distance falls to about 7.60 eV. The other spin's edge lies about 7.40 eV higher.", "Holes, whose edge lies at the zone-boundary point k = (0.5, 0, 0): 3.17 mₑ at 3° from c, 19.8 at 12° from [1−10] and 52 at 20° from the normal to the ac plane, with a harmonic mean of 7.80. Their density-of-states mass, that of one band with both spins which would hold as many carriers as all their valleys do, is 9.31 mₑ. At the edge's own wavevector, the next band of its spin lies 0.24 eV lower. Among the states within 0.1 eV of the edge, that vertical distance falls to about 0.10 eV. The other spin's edge lies about 0.03 eV lower.", "The gap of these bands, 1.22 eV, is well under HSE06's, 2.95, so their edges may be other states than the real ones, or have other shapes.", "The remaining notes are on the crystal's structure and ground state.", "The crystal's relaxation began in space group R-3 with 12 atoms in the primitive cell, and didn't keep that symmetry.", "The magnetic order is undecided, since the lowest states are too close to rank with confidence."], "on_the_method": {"known_error": "We have no test on magnets or on bands as narrow as its electrons' and holes', whose masses depend strongly on the functional, and whose real carriers often hop as small polarons."}}, "run_times": {"this_property": ["r²SCAN single point with band energies, 4 runs (12 atoms, 288 k-points, spin-polarised): from 18 s (bands at 320 k-points) to 41 s (bands at 202 k-points) on 16 vCPUs (Intel Xeon), summing to 2.0 min.", "BoltzTraP2, band interpolation and Boltzmann transport (12 atoms, 11 bands, 477 irreducible k-points): 8 s on 4 vCPUs (AMD EPYC).", "Together these used 32 vCPU-minutes."]}}